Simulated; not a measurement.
{"formula": "Fe6CoAl", "space_group": "Cmmm", "property": "magnetic ground state among collinear orders", "method": {"name": "r²SCAN", "program": "dft", "known_error": "On metals of V to Ni other than oxides and halides in our tests, it told rightly whether a magnet has a net moment or is an antiferromagnet in 82 of 96, made strong magnets' net moments 14% too large on average, and gave moments to 13 of 22 that have no magnetic order. Its competing phases and elements may have used any of our builds. Put on one zero, their energies agreed within 0.13 meV per atom in nine of ten, but about one magnetic run in fifty ended in another state."}, "notes": ["The moments are spins alone, and a site's is that within a sphere whose radius is about 0.4 of its atom's shortest bond.", "A label such as Fe1 counts that element's sites, in the structure's order.", "Moments that are too large can reverse the polarisation's sign, as they do in iron.", "r²SCAN puts the magnetic metals Cr, Fe and Co too low in energy beside many of their compounds, so one that has been made can seem unstable, most of all where that element is among its competing phases.", "In our tests r²SCAN made most magnetic metals' net moments too large, a few by over half. A weak moment can be several times too large, and even a large one may not be real."], "caution": "Some of these results are doubtful; see the notes after them.", "structure": {"cell": {"a": 5.843, "b": 11.416, "c": 11.4}, "sites": [["Fe", "2a", 0, 0, 0], ["Fe", "2b", 0.5, 0, 0], ["Fe", "2c", 0.5, 0, 0.5], ["Fe", "2d", 0, 0, 0.5], ["Fe", "8n", 0, 0.2554, 0.2518], ["Fe", "16r", 0.2393, 0.122, 0.3715], ["Fe", "16r", 0.2431, 0.1279, 0.1218], ["Co", "4i", 0, 0.252, 0], ["Co", "4k", 0, 0, 0.2462], ["Al", "4j", 0, 0.2576, 0.5], ["Al", "4l", 0, 0.5, 0.2441]], "relaxed_in": "r²SCAN", "starting_structure": "a calculated one from the Alexandria database"}, "values": {"magnetic_order": "ferromagnetic", "kind_of_order_is_decided_in_this_method": true, "net_moment_μB_per_formula_unit": 17.6, "magnetisation_T": 2.16, "site_moments_μB": {"Fe1": 2.71, "Fe2": 2.68, "Fe3": 2.76, "Fe4": 2.76, "Fe5": 2.73, "Fe6": 2.73, "Fe7": 2.87, "Co1": 1.96, "Co2": 1.99, "Al1": -0.13, "Al2": -0.13}, "spin_polarisation_at_fermi_level_percent": -17, "list_of_orders": [{"order": "parallel spins", "energy_meV_per_magnetic_atom": 0}, {"order": "spins opposed in none of the Co2–Fe6 pairs at 2.44 Å, none of the Co1–Fe7 pairs at 2.44 Å, none of the Fe4–Fe6 pairs at 2.46 Å, none of the Fe1–Fe7 pairs at 2.46 Å, all of the Fe2–Fe7 pairs at 2.51 Å and none of the Fe3–Fe6 pairs at 2.53 Å", "energy_meV_per_magnetic_atom": 59}, {"order": "spins opposed in none of the Co2–Fe6 pairs at 2.44 Å, none of the Co1–Fe7 pairs at 2.44 Å, none of the Fe4–Fe6 pairs at 2.46 Å, all of the Fe1–Fe7 pairs at 2.46 Å, none of the Fe2–Fe7 pairs at 2.51 Å and none of the Fe3–Fe6 pairs at 2.53 Å", "energy_meV_per_magnetic_atom": 61}, {"order": "spins opposed in all of the Co2–Fe6 pairs at 2.44 Å, none of the Co1–Fe7 pairs at 2.44 Å, none of the Fe4–Fe6 pairs at 2.46 Å, none of the Fe1–Fe7 pairs at 2.46 Å, none of the Fe2–Fe7 pairs at 2.51 Å and none of the Fe3–Fe6 pairs at 2.53 Å", "energy_meV_per_magnetic_atom": 114}]}, "ground_state": {"method": "r²SCAN", "program": "dft", "energy_above_hull_meV_per_atom": 26}, "notes_on_the_results": {"notes": ["By their coarse meshes of k-points, the list's energies can be several meV off.", "The polarisation is averaged over about 0.1 eV, and is negative since it favours the minority spin.", "This is the lowest state found from 43 collinear starts. The list's distances and energies, per Fe or Co atom, are from rougher runs with fewer k-points, on the structure relaxed from parallel spins. The list leaves out further states, from +61 up."]}}